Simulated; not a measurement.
{"formula": "TlInSn2Cl8", "space_group": "P-1", "property": "Bader charges", "method": {"name": "r²SCAN+rVV10, with Bader's analysis of the density", "program": "our DFT code", "known_error": "In our tests on over 100 crystals, our DFT code's and VASP's mean charges of an element differed by 0.01 e in the median, and by about 0.3 e at most, in perchlorates, where our DFT code's match a calculation with all the electrons."}, "notes": ["A Bader charge is not an oxidation state: in a salt it's usually smaller, and in an alloy it also counts how the atoms share the space.", "Our own script averages the atoms' charges, and gives any maximum of the density on a bond between two like atoms of a non-metal or metalloid to those atoms.", "The values leave out spin–orbit coupling.", "The remaining notes are on the crystal's structure and ground state.", "Without spin–orbit coupling, the gap in r²SCAN+rVV10 of a halide of Tl or Pb is typically about 10% too narrow."], "structure": {"cell": {"a": 6.003, "b": 6.942, "c": 8.149, "alpha": 87.63, "beta": 74.15, "gamma": 93.22}, "sites": [["Tl", "1a", 0, 0, 0], ["In", "1b", 0, 0, 0.5], ["Sn", "2i", 0.4599, 0.4223, 0.2639], ["Cl", "2i", 0.2162, 0.2202, 0.6434], ["Cl", "2i", 0.1487, 0.7116, 0.6211], ["Cl", "2i", 0.2461, 0.5935, 0.0309], ["Cl", "2i", 0.3573, 0.0526, 0.2286]], "relaxed_in": "r²SCAN+rVV10", "starting_structure": "a calculated one from the Alexandria database"}, "values": {"mean_charges_e": {"Tl": 0.78, "In": 1.73, "Sn": 1.35, "Cl": -0.65}, "mean_basin_volumes_Å3": {"Tl": 30.6, "In": 13.7, "Sn": 23.8, "Cl": 29.2}}, "ground_state": {"method": "r²SCAN+rVV10", "program": "our DFT code", "energy_above_hull_meV_per_atom": 36, "magnetic_order": "none"}, "run_times": {"this_property": ["Our DFT code, r²SCAN+rVV10 single point with Bader charges (12 atoms, 120 k-points): 6 s on 16 vCPUs (AMD EPYC)."]}}